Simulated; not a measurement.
{"material": "amorphous Ge₁₃Ga₇Te₈₀", "nominal_atomic_percent": {"Ga": 7.0, "Ge": 13.0, "Te": 80.0}, "how_its_cells_were_made": "A learned potential (a NEP) cooled 6 melts of about 100 atoms (starting temperature 1200 K) at 0.7 K/ps, under 0.3 GPa, and another, PET-MAD, annealed them. VASP, in r²SCAN+rVV10 without spin, then relaxed each glass's atoms and volume at 0 K. The melts were cooled under a load, which was chosen to bring six trial glasses near their measured densities. So fast a quench leaves more disorder than a real glass has, and the composition may really crystallise or unmix.", "cell": "Number 1 of 6. One cell's values scatter about the glass's.", "atoms_in_the_cell": {"Ga": 6, "Ge": 13, "Te": 78}, "structure": {"method": "A learned potential's quench, last relaxed in r²SCAN+rVV10 by our DFT code.", "cubic_cell_side_angstrom": 15.113, "positions_angstrom": {"Ga": [[4.26, 1.47, 14.36], [6.89, 11.79, 3.23], [8.8, 11.43, 6.61], [1.65, 1.05, 2.07], [10.12, 10.74, 2.9], [12.56, 11.14, 5.76]], "Ge": [[12.17, 2.17, 8.19], [4.27, 3.03, 8.45], [3.32, 0.41, 6.39], [5.41, 11.6, 7.64], [14.22, 9.27, 3.31], [13.82, 0.15, 10.97], [8.36, 3.48, 9.73], [12.16, 3.57, 2.01], [0.22, 8.16, 6.82], [14.81, 8.15, 10.46], [5.25, 4.29, 12.15], [0.47, 3.24, 9.96], [2.18, 7.3, 3.71]], "Te": [[10.71, 4.41, 7.68], [10.97, 12.9, 11.55], [0.32, 2.6, 3.75], [5.84, 13.41, 1.32], [12.74, 13.43, 4.48], [4.13, 0.14, 8.89], [7.08, 13.13, 11.96], [10.12, 5.91, 10.62], [11.08, 11.51, 7.86], [9.88, 3.79, 5.09], [10.85, 8.45, 9.5], [6.16, 9.19, 8.28], [9.99, 9.97, 13.23], [2.52, 4.78, 9.57], [6.8, 5.47, 3.6], [0.33, 1.17, 14.95], [3.79, 10.12, 1.16], [2.04, 10.41, 13.93], [3.52, 2.94, 5.91], [0.98, 14.6, 5.57], [11.46, 11.63, 0.87], [14.47, 10.18, 14.71], [14.15, 7.85, 1.0], [8.77, 9.85, 10.72], [5.35, 7.37, 2.1], [13.22, 10.19, 10.78], [14.0, 4.46, 11.74], [2.94, 3.35, 12.93], [14.61, 2.91, 7.59], [2.09, 9.92, 3.42], [3.76, 6.43, 5.56], [9.08, 12.82, 4.3], [7.85, 9.69, 2.04], [7.42, 13.06, 8.12], [4.06, 2.06, 1.77], [7.69, 12.16, 14.49], [2.93, 6.07, 1.58], [3.26, 12.48, 8.76], [6.41, 4.76, 8.3], [13.16, 13.73, 12.98], [1.35, 13.71, 14.61], [15.02, 10.71, 6.5], [10.01, 0.06, 1.69], [12.31, 2.43, 4.39], [1.19, 1.02, 11.19], [4.86, 10.91, 11.52], [6.36, 2.12, 11.23], [8.81, 7.58, 14.11], [7.74, 2.0, 5.73], [4.36, 7.28, 13.3], [4.81, 11.83, 4.99], [7.72, 9.1, 6.01], [2.83, 8.33, 7.36], [10.84, 5.91, 13.3], [14.67, 4.19, 1.57], [11.45, 14.68, 7.74], [13.87, 12.25, 2.19], [9.26, 15.04, 11.86], [5.26, 14.58, 4.93], [8.52, 1.2, 8.2], [1.75, 13.74, 3.07], [5.91, 9.65, 13.78], [6.02, 5.26, 14.44], [11.52, 9.12, 4.42], [5.5, 6.38, 10.59], [10.86, 5.83, 1.9], [11.02, 2.05, 0.14], [1.95, 9.43, 10.11], [13.9, 6.76, 8.49], [0.56, 11.57, 11.33], [7.26, 0.77, 1.93], [13.99, 14.03, 8.69], [6.93, 1.72, 14.09], [0.51, 6.63, 12.4], [8.49, 4.3, 1.76], [12.05, 2.1, 10.84], [14.85, 6.76, 4.61], [3.76, 14.21, 13.33]]}}, "density": {"method": "The volume that VASP's r²SCAN+rVV10 gave after the learned potential's quench.", "known_error": "It was about 4% under the measured density in 32 chalcogenide glasses and films.", "g_per_cm3": 5.44}, "thermal_conductivity": {"method": "Calculated by the harmonic theory of Allen and Feldman, in r²SCAN+rVV10 without spin, by our plane-wave PAW DFT code. That relaxed the cell's atoms again at its volume, to 0.003 eV/Å, and found its force constants by perturbation theory, at 420 eV and Γ. They were interpolated to 4×4×4 wavevectors. The long-ranged forces of the Born charges are left out in this cell, where the filled and empty levels at that k-point, which may be a defect's, lie within 0.5 eV, and the levels there are smeared by 0.05 eV. A mode's diffusivity sums its couplings to the others by the heat flux, and we gave that sum's delta function a Gaussian's standard deviation of 0.28 meV, which is four spacings of the lower half of the modes. The modes have Bose–Einstein statistics, and the structure is frozen at every temperature. Anharmonicity, the long free paths of sound waves, any electrons' heat and a film's interfaces are left out.", "known_error": "It usually reads low, and it failed its check on changes. For about 35 chalcogenide glasses and films at room temperature, it gave a median of about 0.75 of the measured value, and 0.6 to 1.15 for eight in ten. Most bulk selenides read about 0.7, as did Ge₂Sb₂Te₅, the best-measured film, while one laboratory's films and two Te-rich glasses mostly read high. It followed the changes among bulk Ge–Ga–Se glasses, but among like tellurides it did worse than assuming none. Other temperatures are unchecked, and many such glasses soften or crystallise below 600 K.", "at_300_k_w_per_m_k": 0.117, "along_x_y_and_z_at_300_k_w_per_m_k": [0.128, 0.11, 0.114], "by_temperature_w_per_m_k": {"100 K": 0.111, "150 K": 0.115, "200 K": 0.116, "250 K": 0.117, "300 K": 0.117, "400 K": 0.117, "500 K": 0.118, "600 K": 0.118}}, "run_times": ["r²SCAN+rVV10 relaxation, perturbation theory and Allen–Feldman sums in our DFT code (97 atoms): 4,590 s on 16 vCPUs (AMD EPYC)."]}